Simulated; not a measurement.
{"formula": "RuIr3", "space_group": "Pm-3m", "property": "Mössbauer parameters", "of": {"nucleus": "99Ru"}, "method": {"name": "r²SCAN", "program": "dft", "known_error": "In our tests its isomer shifts missed 11 measured ones by 0.06 mm/s on average, of a range of 1.9."}, "notes": ["The parameters are for atoms at rest. Velocities are for the γ ray of 89.4 keV.", "The isomer shift is against Ru metal, from the density at the nucleus by a straight line that is fitted to the measured shifts of 11 sites. Four of those are complex ions, which we calculated in salts of our own choice.", "The values leave out spin–orbit coupling."], "structure": {"cell": {"a": 3.827}, "sites": [["Ru", "1a", 0, 0, 0], ["Ir", "3c", 0, 0.5, 0.5]], "relaxed_in": "r²SCAN", "starting_structure": "a calculated one from the Alexandria database"}, "values": {"sites": {"Ru": {"isomer_shift_mm_per_s": -0.21, "quadrupole_coupling_mm_per_s": 0}}}, "ground_state": {"method": "r²SCAN", "program": "dft", "energy_above_hull_meV_per_atom": 3, "magnetic_order": "none"}, "notes_on_the_results": {"notes": ["By Löwdin's projections, Ru's d orbitals hold 7.23 electrons. These counts move charge from anions to cations, so they compare only between sites with like neighbours, and to about 0.03 electron."]}, "run_times": {"this_property": ["r²SCAN single point with electric field gradients, 2 runs (4 atoms): 10 s (6,750 k-points) and 18 s (19,652 k-points) on 4 vCPUs (AMD EPYC).", "r²SCAN single point (4 atoms, 3,456 k-points): 10 s on 4 vCPUs (AMD EPYC).", "Together these used 2.5 vCPU-minutes."]}}